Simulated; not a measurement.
{"formula": "BaLaCuTe2S", "space_group": "Cmcm", "property": "refractive index and optical absorption", "method": {"name": "r²SCAN+rVV10 by independent particles, moved to HSE06's gap, without excitons, local fields, phonons or spin–orbit coupling", "program": "dft", "known_error": "In our tests on 54 crystals with direct gaps over 1.2 eV, it missed the refractive index measured below the gap by 3% on average, while Abbe numbers were about a quarter too high, and absorption near the edge was often only half the measured."}, "notes": ["If p, d or f levels of Te form a band edge, spin–orbit coupling mixes them, which can brighten a weak or forbidden transition, though not one that parity forbids, and can shrink the spread between polarisations. r²SCAN+rVV10 misplaces the f levels of La, so the transitions from or to them are unreliable.", "The onsets share the error of HSE06's gap. In our tests on 80 compounds of Cu or Ag, HSE06 missed the measured gap by 0.35 eV on average, and was usually too narrow.", "Coordinates of k are in the reciprocal axes of the conventional cell.", "The remaining notes are on the crystal's structure and ground state.", "r²SCAN+rVV10 puts Cu's and Ag's filled d levels too high, so such a compound's gap is typically 0.6 to 1.1 eV too narrow, and can close.", "With spin–orbit coupling a gap in r²SCAN+rVV10 is usually too narrow, so it needn't be nearer the real one than the gap without."], "caution": "Some of these results are doubtful; see the notes after them.", "values": {"refractive_index_at_long_wavelengths": 2.73, "electronic_permittivity": 7.48, "refractive_index_at_589_nm": 3.12, "refractive_index_at_589_nm_by_polarisation": {"along a": 3.11, "along b": 3.2, "along c": 3.05}, "birefringence_at_long_wavelengths": 0.02, "birefringence_at_589_nm": 0.157, "abbe_number": null, "onset_of_direct_absorption_at_1_per_μm_eV": 2.06, "onset_above_band_gap_eV": 0.71, "onset_of_direct_absorption_at_10_per_μm_eV": 2.88, "direct_absorption_at_589_nm_per_μm": 1.3, "efficiency_of_an_ideal_solar_cell_0.5_μm_thick_by_direct_absorption_percent": 13.9}, "structure": {"cell": {"a": 4.382, "b": 14.683, "c": 10.999}, "sites": [["Ba", "4c", 0, 0.2811, 0.25], ["La", "4a", 0, 0, 0], ["Cu", "4c", 0, 0.5289, 0.25], ["Te", "8f", 0, 0.3527, 0.5702], ["S", "4c", 0, 0.9428, 0.25]], "relaxed_in": "r²SCAN+rVV10", "starting_structure": "a calculated one from the Open Quantum Materials Database"}, "ground_state": {"method": "r²SCAN+rVV10", "program": "dft", "energy_above_hull_meV_per_atom": 43, "magnetic_order": "none"}, "notes_on_the_results": {"notes": ["Every transition is moved up by 0.45 eV, which makes the least direct gap 1.85 eV, as in HSE06. The band gap in HSE06 is 1.36 eV, and without phonons nothing is absorbed between the two.", "The transition across r²SCAN+rVV10's least direct gap, at a point near k = (0, 0.8, 0), is weak: its Kane energy 2|p|²/m is 0.12 eV, as a mean over polarisations (0.29 along a, 0.00 along b and 0.08 along c). That is summed over the 2 transitions within about 0.03 eV of the lowest. The first transition at that point whose mean Kane energy is 1 eV or more lies 1.03 eV higher.", "Some polarisation reaches 1 per μm at 1.89 eV, and at 2.32 eV all of them do, a spread of 0.42 eV. By axis, it is first reached at 1.89 eV along a, 2.05 eV along b and 2.32 eV along c.", "Up to 9 eV, the mean ε₂, smoothed, has peaks of 9.9 at 4.1 eV and 9.3 at 5.8 eV.", "Light of 589 nm lies above the direct gap, so the index there is the real part of a complex one, which we haven't tested and which can change fast with the wavelength. The mean index rises by 0.2716 from 656 to 486 nm, for an Abbe number of 7.8, which doesn't count, since the crystal absorbs at or near those wavelengths.", "Sunlight (AM1.5G) offers 34.5 mA/cm² above the band gap of 1.36 eV, of which a film 500 nm thick on a mirror, with no reflection at its front, absorbs 14.6 by direct transitions. With only the radiative loss of a perfect absorber with that gap, a film's efficiency would be 13.9%. With so indirect a gap a real film also absorbs with a phonon's help, as silicon does, and could be far more efficient.", "Spin–orbit coupling, which is left out, narrows the least direct gap by 0.13 eV, and may move the onsets by as much."]}, "run_times": {"this_property": ["HSE06 single point with band energies (12 atoms, 48 k-points, bands at 2 k-points): 44 s on 16 vCPUs (AMD EPYC).", "HSE06 single point (12 atoms, 48 k-points): 3.8 min on 16 vCPUs (AMD EPYC).", "r²SCAN+rVV10 single point with independent-particle optics, 2 runs (12 atoms, 96 k-points): 55 s (1 k-point for the optics, 54 empty bands) and 11 min (97 empty bands) on 4 vCPUs (AMD EPYC).", "Together these used 2.0 vCPU-hours."]}}